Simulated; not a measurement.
{"material": "amorphous Hf₈₃Ti₉Ta₈ oxide", "nominal_atomic_percent": {"Hf": 27.3, "O": 67.11, "Ta": 2.63, "Ti": 2.96}, "how_its_cells_were_made": "The learned potential PET-MAD-S 1.6 cooled 6 melts of about 99 atoms (starting temperature 4000 to 4400 K) at 88 to 290 K/ps, with its pressure corrected to DFT's, to 45% of their starting temperature, and then to 300 K in a few ps. VASP, in r²SCAN+rVV10 without spin, then relaxed each glass's atoms and volume at 0 K. Springs kept the hot anions from pairing. So fast a quench leaves more disorder than a real glass has, and the composition may really crystallise or unmix.", "cells": 6, "density": {"method": "The volume that VASP's r²SCAN+rVV10 gave after the learned potential's quench.", "known_error": "It was 4% from the measured density (root mean square) in 45 oxide glasses and dense films.", "g_per_cm3": 8.93}, "thermal_conductivity": {"method": "Calculated by the harmonic theory of Allen and Feldman, in r²SCAN+rVV10 without spin, by our plane-wave PAW DFT code. That relaxed each cell's atoms again at its volume, to 0.003 eV/Å, and found its force constants by perturbation theory, at 500 eV and Γ. They were interpolated to 4×4×4 wavevectors, with the long-ranged forces of the Born charges. A mode's diffusivity sums its couplings to the others by the heat flux, and we gave that sum's delta function a Gaussian's standard deviation of 1.1 to 1.2 meV, which is four spacings of the lower half of the modes. The modes have Bose–Einstein statistics, and the structure is frozen at every temperature. Anharmonicity, the long free paths of sound waves, any electrons' heat and a film's interfaces are left out.", "known_error": "It usually reads low, and it failed its check on films. For about 55 bulk oxide glasses at room temperature, it gave a median 0.8 of the measured value, and 0.65 to 1.1 for eight in ten. About a quarter of those were measured as diffusivities, which we multiplied by our own heat capacities. For 19 oxide and nitride films the median was 0.8 too, but that range was 0.5 to 1.6, and it predicted the changes between one laboratory's films no better than assuming none. In–Zn and In–Ga–Zn oxides read 0.45 to 0.75, and no oxide of Hf or Zr could be checked. Other temperatures are nearly unchecked, and the cold values can be much lower still, as Si₃N₄'s was at 100 K.", "numerical_tests": "In tests on three to fourteen oxide cells each, other k-points, a higher cutoff or HSE06 moved the value at 300 K by under 2%. Twice the atoms moved Al₂O₃'s by 2%, and SiO₂'s by −1 ± 8%. VASP's force constants, with our own sum, agreed within 3% in two cells.", "cautions": ["Some of these results are doubtful; see the notes after them."], "at_300_k_w_per_m_k": 0.843, "its_standard_error_over_the_cells": 0.01, "by_cell_at_300_k_w_per_m_k": {"1": 0.877, "2": 0.864, "3": 0.869, "4": 0.831, "5": 0.816, "6": 0.8}, "thermal_diffusivity_at_300_k_mm2_per_s": 0.331, "by_temperature_w_per_m_k": {"100 K": 0.409, "150 K": 0.565, "200 K": 0.686, "250 K": 0.777, "300 K": 0.843, "400 K": 0.927, "500 K": 0.975, "600 K": 1.0}, "notes_on_the_results": {"cautions": ["In cell 2, some interpolated modes away from Γ are imaginary, and are left out."]}}, "minimum_thermal_conductivity": {"method": "Cahill and Pohl's formula, for comparison, with the speeds of sound from Voigt's averages of VASP's r²SCAN+rVV10 elastic constants. For those a learned potential proposed how the ions follow a strain.", "known_error": "For about 75 oxides and nitrides, the value at 300 K was a median 1.0 times the measured one, and 0.7 to 1.6 for eight in ten. Such cells' Young's moduli average about a fifth under the measured ones, so the speeds are probably a tenth low.", "longitudinal_and_transverse_speeds_km_per_s": [4.64, 2.44], "at_300_k_w_per_m_k": 0.9, "at_high_temperature_w_per_m_k": 1.0}, "thermodynamics": {"method": "Our harmonic sums over the same r²SCAN+rVV10 modes of our DFT code, at constant volume.", "known_error": "They weren't checked against measurements. They leave out anharmonicity, expansion, the glass transition and the configurational entropy.", "heat_capacity_j_per_g_k": {"100 K": 0.119, "150 K": 0.178, "200 K": 0.224, "250 K": 0.259, "300 K": 0.285, "400 K": 0.318, "500 K": 0.337, "600 K": 0.349}, "vibrational_entropy_at_300_k_j_per_k_and_mole_of_atoms": 20.0, "zero_point_energy_mev_per_atom": 68.8}, "vibrations": {"method": "Our sums over the same harmonic r²SCAN+rVV10 modes and Allen–Feldman diffusivities of our DFT code, with the cells pooled. A participation ratio is 1 where all atoms share a mode's energy equally.", "known_error": "They weren't checked against measurements. In four cells of various glasses, VASP's wavenumbers agreed within about 5 cm⁻¹ (root mean square). So small a cell describes the lowest band poorly, and overstates a localised mode's participation ratio.", "columns": ["per cent of the modes", "their mean diffusivity in mm²/s", "per cent of the conductivity at 300 K", "their mean participation ratio at Γ", "per cent of the infrared intensity at Γ, by the Born charges of every cell"], "by_wavenumber_per_cm": {"0 to 50": [1.8, 0.827, 6.1, 0.19, 0.1], "50 to 100": [8.0, 0.467, 14.7, 0.24, 0.7], "100 to 150": [10.1, 0.382, 15.0, 0.26, 1.4], "150 to 200": [8.7, 0.322, 10.7, 0.32, 2.6], "200 to 250": [8.3, 0.253, 7.7, 0.36, 6.3], "250 to 300": [6.7, 0.254, 6.0, 0.35, 9.4], "300 to 350": [6.7, 0.292, 6.5, 0.34, 13.4], "350 to 400": [6.7, 0.3, 6.3, 0.34, 13.8], "400 to 450": [6.9, 0.298, 5.9, 0.32, 11.8], "450 to 500": [6.9, 0.292, 5.3, 0.32, 10.6], "500 to 550": [6.2, 0.296, 4.4, 0.3, 8.2], "550 to 600": [5.7, 0.283, 3.6, 0.3, 6.6], "600 to 650": [4.5, 0.304, 2.7, 0.27, 5.3], "650 to 700": [3.3, 0.329, 2.0, 0.28, 2.7], "700 to 750": [3.4, 0.314, 1.7, 0.26, 2.4], "750 to 800": [2.9, 0.267, 1.1, 0.2, 1.9], "800 to 850": [2.0, 0.149, 0.4, 0.12, 1.2], "850 to 900": [0.8, 0.061, 0.1, 0.06, 0.7], "900 to 950": [0.4, 0.048, 0.0, 0.03, 0.7], "1000 to 1050": [0.1, 0.043, 0.0, null, 0.0]}}, "dielectric_response": {"method": "Perturbation theory in r²SCAN+rVV10 by our DFT code, on a shifted 2×2×2 mesh, with the ions' part from the harmonic modes at Γ. One soft mode can dominate that part in a cell, so these are medians over every cell.", "known_error": "These weren't themselves checked against measurements. In 356 oxide cells both constants were a median 2% above those of a method in VASP, whose static constant erred by about 25% against measured oxides. That one was 1.6 to 1.8 times too high for five of nine films with much La or Zr, and only 0.4 to 0.6 of the four highest measured constants, those of Nb₂O₅, SrTa₂O₆, LaLuO₃ and a bismuth borate.", "electronic_dielectric_constant": 4.5, "static_dielectric_constant": 20.1, "mean_born_charges_e": {"Hf": 5.05, "O": -2.5, "Ta": 6.08, "Ti": 4.79}}, "notes_on_the_results": {"remarks": ["1 of the 6 melts showed Bragg peaks at first, and ended amorphous only when cooled again, faster."]}, "run_times": ["r²SCAN+rVV10 relaxation, perturbation theory with a field and Allen–Feldman sums in our DFT code, 6 runs (97 to 101 atoms): 678 to 907 s each on 16 vCPUs (AMD EPYC)."]}